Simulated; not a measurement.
{"formula": "BaSn6Bi2", "space_group": "C2/m", "property": "Bader charges", "method": {"name": "r²SCAN+rVV10, with Bader's analysis of the density", "program": "our DFT code", "known_error": "In our tests on over 100 crystals, our DFT code's and VASP's mean charges of an element differed by 0.01 e in the median, and by about 0.3 e at most, in perchlorates, where our DFT code's match a calculation with all the electrons."}, "notes": ["Sites are numbered by element in the order of the structure's list, and are given only where an element's atoms differ by 0.05 e or more.", "A Bader charge is not an oxidation state: in a salt it's usually smaller, and in an alloy it also counts how the atoms share the space.", "Our own script averages the atoms' charges, and gives any maximum of the density on a bond between two like atoms of a non-metal or metalloid to those atoms.", "Electrons between the atoms, as in an electride, count as an atom's unless the density has a maximum there.", "The values leave out spin–orbit coupling."], "values": {"mean_charges_e": {"Ba": 1.22, "Sn": -0.12, "Bi": -0.26}, "charges_of_unlike_sites_e": {"Sn1": -0.25, "Sn2": -0.05}, "mean_basin_volumes_Å3": {"Ba": 27.9, "Sn": 30.5, "Bi": 35.9}}, "structure": {"cell": {"a": 7.977, "b": 10.845, "c": 6.711, "beta": 103.07}, "sites": [["Ba", "2a", 0, 0, 0], ["Sn", "4h", 0, 0.1375, 0.5], ["Sn", "8j", 0.1784, 0.2821, 0.2152], ["Bi", "4i", 0.4586, 0, 0.2693]], "relaxed_in": "r²SCAN+rVV10", "starting_structure": "a calculated one from the Alexandria database"}, "ground_state": {"method": "r²SCAN+rVV10", "program": "our DFT code", "energy_above_hull_meV_per_atom": 71, "magnetic_order": "none"}, "run_times": {"this_property": ["Our DFT code, r²SCAN+rVV10 single point with Bader charges (9 atoms, 360 k-points): 21 s on 16 vCPUs (AMD EPYC)."]}}